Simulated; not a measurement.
{"formula": "Th3Co3Sb4", "space_group": "I-43d", "property": "optical response and colour of a metal", "method": {"name": "r²SCAN", "program": "dft", "known_error": "In our tests on 21 metals, its reflectance near 633 nm missed the measured one by 4 percentage points in the median, but by 19 to 28 in copper, TiN and AuAl₂, and in an earlier test by 38 in VN."}, "notes": ["The spectrum is that of independent particles, without local fields or spin–orbit coupling. The free electrons' damping isn't calculated, but taken as 0.1 eV. The transitions between bands are smeared by 0.1 eV, and their lifetimes, which would smooth peaks and dips, are left out.", "A reflectance is a flat surface's at normal incidence, and the colour is that of its mirror reflection in daylight. They and ε are means over polarisations. The film is free-standing and has that mean ε, and the sunlight is AM1.5G. The sphere is far smaller than the wavelength, and a value for a range is a mean over photon energy. The dip is the lowest clear local minimum from 390 to 750 nm, and its place is only rough.", "These are the figures of the magnetic order that is given, and can change much with that order. The plasma energy and colour can be far off if the moments are false.", "The lowest plasmon is taken as the first energy at which ε₁ rises through zero with an ε₂ under 2, or under 5 if that zero is sharp. The strongest peak of energy loss can lie far higher. Over 8 eV ε₁ often grazes zero, so the plasmon can be many eV wide, and another zero could have counted. Its energy hasn't been tested against measurement.", "The remaining notes are on the crystal's structure and ground state.", "r²SCAN puts the magnetic metals Cr, Fe and Co too low in energy beside many of their compounds, so one that has been made can seem unstable, most of all where that element is among its competing phases.", "r²SCAN can give a metal moments that are too large, or that the real one lacks, and can choose the wrong order."], "values": {"unscreened_plasma_energy_of_free_electrons_eV": 0.94, "lowest_plasmon_eV": 15.55, "interband_onset_eV": null, "reflectance_percent": {"450 nm": 47, "550 nm": 44, "633 nm": 46, "650 nm": 47}, "permittivity_at_633_nm": {"ε1": 9.9, "ε2": 17}, "dip_in_reflectance": {"wavelength_nm": 560, "reflectance_percent": 43}, "interband_ε2": {"0.5 eV": 29, "0.75 eV": 21, "1 eV": 13, "1.25 eV": 12, "1.5 eV": 16, "2 eV": 16, "3 eV": 18, "5 eV": 13}, "colour_CIELAB": {"L*": 73, "a*": 1, "b*": -3, "C*": 3}, "sunlight_absorbed_by_an_opaque_piece_percent": 53, "daylight_through_a_10_nm_film_percent": 26, "absorption_of_a_small_sphere_in_water_um2_per_um3": {"400 to 700 nm": 9.2, "700 to 1350 nm": 3.4}, "mean_interband_ε2_from_800_to_2500_nm": 17}, "structure": {"cell": {"a": 9.637}, "sites": [["Th", "12a", 0.375, 0, 0.25], ["Co", "12b", 0.875, 0, 0.25], ["Sb", "16c", 0.0768, 0.0768, 0.0768]], "relaxed_in": "r²SCAN", "starting_structure": "a measured one from the Crystallography Open Database"}, "ground_state": {"method": "r²SCAN", "program": "dft", "energy_above_hull_meV_per_atom": 67, "magnetic_order": "ferromagnetic"}, "notes_on_the_results": {"notes": ["The mean ε₁ first rises through zero at 0.42 eV, but with an ε₂ of 40 that is too damped to count as a plasmon. The lowest zero that is sharp, or has little loss, is the plasmon at 15.55 eV.", "Up to 8 eV, the mean ε₂ of the transitions between bands has local peaks of 22 at 1.7 eV and 19 at 2.9 eV. It is already over 1 at 0.3 eV, the lowest energy that is looked at, so no onset is given. A clear window, in which it stays under 1 just above the plasmon, is looked for only where the plasmon lies under 5 eV.", "The absorption of a small sphere of it in water has no strong, clear peak between 0.5 and 5 eV, but rises to 40 μm² per μm³ by 5 eV. The sphere's plasmon needs ε₁ near −3.5 and a small ε₂."]}, "run_times": {"this_property": ["r²SCAN single point with independent-particle optics (20 atoms, 6×6×6 k-mesh, 378 bands, k·p interpolation between the k-points, spin-polarised): 2.6 min on 16 vCPUs (AMD EPYC)."]}}